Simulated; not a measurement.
{"material": "P6₃/mmc Tl(10-11) on P6₃/mmc La(0001)", "family": "joints between two conductors", "design": {"substrate": "La", "film": "Tl", "fit": 1}, "method": "One abrupt interface between two stoichiometric slabs in vacuum, at 0 K, with the film strained to the substrate. Indices are on the axes of each space group's standard setting. Each crystal was relaxed beforehand in r²SCAN+rVV10 in VASP. The learned potential PET-MAD ranked its faces and endings, and with D3 chose the arrangement, and but for magnetic metals and some other magnets set the film's thinning and inner displacements and each slab's far face, which DFT holds as they are. r²SCAN+rVV10 in our DFT code (PAW, 480 eV, dipole correction) relaxed up to 6 Å on each side of the interface, and the same atoms of each slab alone, for up to three pairs of endings. The values are those of the pair with the highest work of separation less the cost of its two cuts, which is the potential's less what the bare slabs gain in DFT.", "check_against_measurements": {"summary": "The works were compared with published values for 30 pairs. The 6 pairs of solid elements, whose values rest on estimated surface energies, were 0.27 J/m² off (root mean square), but the 24 of a metal on a carbide, nitride or boride, mostly measured as liquid drops and then raised by 28% (the median by which the solid metals' calculated surface energies exceed their liquids' measured surface tensions), were 1.3 J/m² too high on average, and their differences hardly beat predicting none (1.15 against 1.26 J/m²). The work functions of 41 faces, nearly all of elements, were 0.31 eV off, and 0.11 eV too low on average. Works between other compounds, and the distance, are unchecked. About a fifth of the library was added after this comparison: most of its magnets, ordered alloys and semimetals, every crystal of over 24 atoms, and those with Pr, Nd or a noble gas.", "properties": {"work of separation": {"bar": "missed, with an error in a change of 1.18 J/m², against a bar of 0.45 and 1.44 for predicting no change", "least_change_taken_as_resolved": "1.45 J/m²"}, "contact potential": {"bar": "missed, with an error in a change of 0.41 eV, against a bar of 0.30 and 0.82 for predicting no change", "least_change_taken_as_resolved": "0.45 eV"}}}, "warnings": ["Nothing tests how far the two crystals would react in time, or whether this interface could be grown. Other faces, endings or oxygen contents can give very different values."], "substrate": {"formula": "La", "space_group": "P6_3/mmc", "lattice_lengths_A": [3.75, 3.75, 11.956], "face": "(0001)", "cells_in_the_ending": 1, "outer_planes_before_relaxing": "La, La at 3.0 Å", "bare_work_function_eV": 3.36}, "film": {"formula": "Tl", "space_group": "P6_3/mmc", "lattice_lengths_A": [3.499, 3.499, 5.533], "face": "(10-11)", "cells_in_the_ending": 1, "outer_planes_before_relaxing": "Tl, Tl at 0.4 Å, Tl at 2.7 Å", "note": "The lattice lengths are the unstrained crystal's, and the bare levels the strained film's.", "bare_work_function_eV": 3.7}, "fit": "4 cells of Tl(10-11) on 7 of La(0001), with [11-2-3] along [1-100], in 85.3 Å² and 68 atoms; the film is strained by +0.2% and −3.7% in the plane and +3.2% along its normal", "values": {"work_of_separation_J_per_m2": 1.66, "shortest_distance_across_A": 3.27, "contact_potential_eV": 0.34}, "standard_errors": {}, "definitions": {"work_of_separation_J_per_m2": "The energy to part the interface into two relaxed slabs, with the film still strained.", "shortest_distance_across_A": "The shortest distance between an atom of the substrate and one of the film.", "contact_potential_eV": "The film's work function less the substrate's, on the bare faces that join."}, "search": ["the learned potential PET-MAD, with D3's dispersion, relaxed 32 placings, and has a work of separation of 1.59 J/m² for this one", "La ends, before relaxing and in one cell of its face, in La, La at 3.0 Å", "Tl ends, before relaxing and in one cell of its face, in Tl, Tl at 0.4 Å, Tl at 2.7 Å"], "other_endings": [], "bonding": "shortest distance across 3.27 Å (Tl–La, the film's atom first); contacts within 1.17 times their covalent radii and 0.7 Å of both atoms' shortest: Tl–La 25.8 per nm² at 3.27–3.97 Å", "structure": {"cell_A": [[0.0, 6.496, 0.0], [-13.126, -3.248, 0.0], [0.0, 0.0, 35.84]], "symbols": "La La La La La La La La La La La La La La La La La La La La La La La La La La La La Tl Tl Tl Tl Tl Tl Tl Tl Tl Tl Tl Tl Tl Tl Tl Tl Tl Tl Tl Tl Tl Tl Tl Tl Tl Tl Tl Tl Tl Tl Tl Tl Tl Tl Tl Tl Tl Tl Tl Tl", "substrate_atoms": 28, "positions_from_the_learned_potential_A": [[-11.25, 2.16, 6.72], [-11.24, -0.01, 9.49], [-9.4, 1.29, 12.64], [-11.34, 0.56, 15.07], [-7.5, 2.16, 6.72], [-7.49, -0.01, 9.49], [-5.75, 1.2, 12.65], [-7.63, 0.44, 15.7], [-9.37, -1.09, 6.72], [-9.36, 3.24, 9.49], [-7.89, -1.86, 12.53], [-9.85, 3.84, 15.39], [-3.75, 2.16, 6.72], [-3.74, -0.01, 9.49], [-2.16, 1.18, 12.63], [-4.04, 0.03, 15.71], [-5.62, -1.09, 6.72], [-5.61, 3.24, 9.49], [-3.96, 4.63, 12.43], [-6.01, 3.48, 15.2], [-13.12, -1.09, 6.72], [-13.11, 3.24, 9.49], [-11.74, -2.14, 12.7], [-0.58, 6.28, 15.85], [-1.87, 5.41, 6.72], [-1.86, 3.24, 9.49], [-0.14, 4.64, 12.43], [-2.03, 3.05, 15.16], [-6.88, 1.57, 29.12], [-7.74, -1.57, 28.87], [-8.87, 0.62, 26.38], [-9.78, 3.93, 26.1], [-7.62, -1.15, 23.7], [-8.5, 2.12, 23.34], [-9.59, -2.21, 20.87], [-7.49, 0.48, 20.47], [-8.35, 2.73, 18.11], [-9.75, -0.45, 18.07], [-10.16, 2.38, 29.12], [-11.02, -0.76, 28.87], [-12.15, 1.44, 26.38], [-13.06, -1.75, 26.1], [-10.9, -0.34, 23.7], [-11.79, 2.94, 23.34], [-12.9, -1.37, 20.86], [-10.72, 1.13, 20.7], [-11.56, 3.11, 18.27], [-12.95, -0.06, 17.84], [-0.32, -0.05, 29.12], [-1.18, 3.3, 28.87], [-2.3, 5.5, 26.38], [-3.21, 2.31, 26.1], [-1.05, 3.72, 23.7], [-1.94, 0.5, 23.34], [-3.07, 2.88, 20.98], [-0.8, 5.28, 20.45], [-2.13, 1.17, 18.4], [-2.93, 4.45, 18.03], [-3.6, 0.76, 29.12], [-4.46, 4.11, 28.87], [-5.58, -0.19, 26.38], [-6.5, 3.12, 26.1], [-4.33, 4.54, 23.7], [-5.22, 1.31, 23.34], [-6.34, 3.56, 20.93], [-4.18, -0.29, 20.58], [-5.22, 1.99, 18.16], [-6.2, -1.28, 18.11]], "relaxed_positions_A": [[-11.25, 2.16, 6.72], [-11.24, -0.01, 9.49], [-9.27, 1.1, 12.51], [-11.13, 0.14, 15.28], [-7.5, 2.16, 6.72], [-7.49, -0.01, 9.49], [-5.57, 1.06, 12.55], [-7.45, 0.17, 15.54], [-9.37, -1.09, 6.72], [-9.36, 3.24, 9.49], [-7.5, -2.09, 12.53], [-9.37, 3.38, 15.36], [-3.75, 2.16, 6.72], [-3.74, -0.01, 9.49], [-1.83, 1.02, 12.53], [-3.76, -0.06, 15.55], [-5.62, -1.09, 6.72], [-5.61, 3.24, 9.49], [-3.73, 4.36, 12.53], [-5.61, 3.25, 15.36], [-13.12, -1.09, 6.72], [-13.11, 3.24, 9.49], [-11.32, -2.22, 12.54], [-0.11, 6.28, 15.7], [-1.87, 5.41, 6.72], [-1.86, 3.24, 9.49], [0.03, 4.4, 12.47], [-1.73, 3.06, 15.32], [-6.68, 1.67, 29.15], [-7.54, -1.47, 28.89], [-8.67, 0.72, 26.4], [-9.58, 4.03, 26.12], [-7.42, -1.05, 23.72], [-8.31, 2.22, 23.36], [-9.36, -2.26, 20.95], [-7.21, 0.33, 20.68], [-8.16, 2.32, 18.26], [-9.45, -0.74, 18.1], [-9.97, 2.48, 29.15], [-10.83, -0.66, 28.89], [-11.95, 1.54, 26.4], [-12.86, -1.65, 26.12], [-10.7, -0.24, 23.72], [-11.59, 3.04, 23.36], [-12.69, -1.35, 20.93], [-10.47, 1.07, 20.68], [-11.36, 3.22, 18.37], [-12.82, 0.2, 18.09], [-0.12, 0.05, 29.15], [-0.98, 3.4, 28.89], [-2.1, 5.6, 26.4], [-3.02, 2.41, 26.12], [-0.85, 3.82, 23.72], [-1.74, 0.6, 23.36], [-2.81, 2.8, 20.95], [-0.64, 5.33, 20.6], [-1.82, 1.07, 18.28], [-2.91, 4.38, 18.09], [-3.4, 0.86, 29.15], [-4.26, 4.21, 28.89], [-5.39, -0.09, 26.4], [-6.3, 3.22, 26.12], [-4.14, 4.64, 23.72], [-5.03, 1.41, 23.36], [-6.07, 3.47, 20.94], [-3.93, -0.35, 20.66], [-5.01, 1.64, 18.25], [-6.15, -1.48, 18.15]], "largest_force_eV_per_A": 0.072}, "run_times": ["structure search with the learned potential PET-MAD and D3 (68 atoms): 106 s on 16 vCPUs (AMD EPYC).", "r²SCAN+rVV10 relaxation of a slab in our DFT code, 2 runs (28 to 68 atoms): 134 to 3,957 s each on 16 vCPUs (AMD EPYC, Intel Xeon).", "r²SCAN+rVV10 single point of a slab in our DFT code, 2 runs (28 to 68 atoms): 129 to 1,431 s each on 16 vCPUs (Intel Xeon).", "r²SCAN+rVV10 relaxation of a slab in our DFT code (40 atoms): 58 s on 16 vCPUs (Intel Xeon).", "r²SCAN+rVV10 single point of a slab in our DFT code (40 atoms): 47 s on 16 vCPUs (Intel Xeon)."]}